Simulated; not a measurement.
{"formula": "Ba4Bi3F17", "space_group": "P1", "property": "Bader charges", "method": {"name": "r²SCAN, with Bader's analysis of the density", "program": "our DFT code", "known_error": "In our tests on over 100 crystals, our DFT code's and VASP's mean charges of an element differed by 0.01 e in the median, and by about 0.3 e at most, in perchlorates, where our DFT code's match a calculation with all the electrons."}, "notes": ["Sites are numbered by element in the order of the structure's list, and are given only where an element's atoms differ by 0.05 e or more.", "A Bader charge is not an oxidation state: in a salt it's usually smaller, and in an alloy it also counts how the atoms share the space.", "Our own script averages the atoms' charges, and gives any maximum of the density on a bond between two like atoms of a non-metal or metalloid to those atoms.", "The values leave out spin–orbit coupling.", "The remaining notes are on the crystal's structure and ground state.", "Without spin–orbit coupling, the gap in r²SCAN of a compound of Pb, Bi or Po can be far wider than the real one, as it is in PbTe and Bi₂Te₃.", "With spin–orbit coupling a gap in r²SCAN is usually too narrow, so it needn't be nearer the real one than the gap without."], "caution": "The crystal's structure or ground state is in some doubt; see the notes after the results.", "structure": {"cell": {"a": 9.43, "b": 9.477, "c": 9.53, "alpha": 72.69, "beta": 72.76, "gamma": 72.93}, "sites": [["Ba", "1a", 0, 0, 0], ["Ba", "1a", 0.0394, 0.6259, 0.791], ["Ba", "1a", 0.1968, 0.9508, 0.3683], ["Ba", "1a", 0.2467, 0.5773, 0.1722], ["Ba", "1a", 0.3677, 0.2018, 0.9396], ["Ba", "1a", 0.4191, 0.8372, 0.7455], ["Ba", "1a", 0.5709, 0.1577, 0.3276], ["Ba", "1a", 0.6165, 0.7824, 0.1115], ["Bi", "1a", 0.1219, 0.2722, 0.5979], ["Bi", "1a", 0.4618, 0.5055, 0.5209], ["Bi", "1a", 0.6911, 0.425, 0.8978], ["Bi", "1a", 0.7808, 0.0663, 0.671], ["Bi", "1a", 0.8422, 0.7349, 0.4421], ["Bi", "1a", 0.9254, 0.3511, 0.2187], ["F", "1a", 0.0396, 0.0467, 0.6725], ["F", "1a", 0.0479, 0.8139, 0.2694], ["F", "1a", 0.0506, 0.5437, 0.5105], ["F", "1a", 0.0977, 0.1521, 0.1317], ["F", "1a", 0.1226, 0.2832, 0.3431], ["F", "1a", 0.1315, 0.4352, 0.0371], ["F", "1a", 0.171, 0.7472, 0.9208], ["F", "1a", 0.2314, 0.1038, 0.7955], ["F", "1a", 0.2624, 0.4039, 0.7012], ["F", "1a", 0.288, 0.7154, 0.6022], ["F", "1a", 0.3127, 0.8894, 0.0546], ["F", "1a", 0.3294, 0.0623, 0.5109], ["F", "1a", 0.3506, 0.3845, 0.413], ["F", "1a", 0.3827, 0.6791, 0.3189], ["F", "1a", 0.4477, 0.0321, 0.1936], ["F", "1a", 0.4831, 0.346, 0.0776], ["F", "1a", 0.5055, 0.4837, 0.7663], ["F", "1a", 0.5211, 0.6265, 0.9786], ["F", "1a", 0.5655, 0.2349, 0.6089], ["F", "1a", 0.573, 0.9713, 0.8394], ["F", "1a", 0.6019, 0.6942, 0.4552], ["F", "1a", 0.6511, 0.4371, 0.3142], ["F", "1a", 0.6645, 0.9348, 0.5453], ["F", "1a", 0.7065, 0.174, 0.8752], ["F", "1a", 0.7568, 0.6334, 0.7144], ["F", "1a", 0.7626, 0.9102, 0.233], ["F", "1a", 0.7983, 0.244, 0.1051], ["F", "1a", 0.8152, 0.535, 0.0157], ["F", "1a", 0.8529, 0.8692, 0.8865], ["F", "1a", 0.8638, 0.3084, 0.5902], ["F", "1a", 0.8667, 0.1338, 0.3947], ["F", "1a", 0.914, 0.5937, 0.2555], ["F", "1a", 0.9549, 0.8435, 0.5646], ["F", "1a", 0.9722, 0.3331, 0.8182]], "relaxed_in": "r²SCAN", "starting_structure": "a calculated one from the Materials Project"}, "values": {"mean_charges_e": {"Ba": 1.74, "Bi": 2.28, "F": -0.81}, "charges_of_unlike_sites_e": {"F1": -0.79, "F2": -0.81, "F3": -0.8, "F4": -0.81, "F5": -0.8, "F6": -0.82, "F7": -0.85, "F8": -0.81, "F9": -0.81, "F10": -0.82, "F11": -0.85, "F12": -0.83, "F13": -0.81, "F14": -0.81, "F15": -0.85, "F16": -0.82, "F17": -0.8, "F18": -0.81, "F19": -0.8, "F20": -0.82, "F21": -0.8, "F22": -0.8, "F23": -0.81, "F24": -0.79, "F25": -0.8, "F26": -0.82, "F27": -0.81, "F28": -0.81, "F29": -0.83, "F30": -0.79, "F31": -0.8, "F32": -0.8, "F33": -0.81, "F34": -0.8}, "mean_basin_volumes_Å3": {"Ba": 22.9, "Bi": 15.7, "F": 14.1}}, "ground_state": {"method": "r²SCAN", "program": "our DFT code", "energy_above_hull_meV_per_atom": 0, "magnetic_order": "none"}, "notes_on_the_results": {"notes": ["The remaining notes are on the crystal's structure and ground state.", "The ground state's band edges weren't searched for again with spin–orbit coupling, so its gap with that may be too wide."]}, "run_times": {"this_property": ["Our DFT code, r²SCAN single point with Bader charges (48 atoms, 60 k-points): 87 s on 16 vCPUs (AMD EPYC)."]}}